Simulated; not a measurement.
{"formula": "C13H12O5", "space_group": "P2_1", "property": "Bader charges", "method": {"name": "r²SCAN+rVV10, with Bader's analysis of the density", "program": "our DFT code", "known_error": "In our tests on over 100 crystals, our DFT code's and VASP's mean charges of an element differed by 0.01 e in the median, and by about 0.3 e at most, in perchlorates, where our DFT code's match a calculation with all the electrons."}, "notes": ["Sites are numbered by element in the order of the structure's list, and are given only where an element's atoms differ by 0.05 e or more.", "A Bader charge is not an oxidation state: in a salt it's usually smaller, and in an alloy it also counts how the atoms share the space.", "Our own script averages the atoms' charges, and gives any maximum of the density on a bond between two like atoms of a non-metal or metalloid to those atoms.", "The remaining notes are on the crystal's structure and ground state.", "In a crystal of molecules, the gap in r²SCAN+rVV10 was typically 35 to 45% narrower than by G₀W₀ in our tests."], "values": {"mean_charges_e": {"C": 0.34, "H": 0.13, "O": -1.19}, "charges_of_unlike_sites_e": {"C1": 0.61, "C2": -0.07, "C3": -0.06, "C4": 1.68, "C5": -0.06, "C6": 0.44, "C7": -0.04, "C8": -0.01, "C9": -0.02, "C10": -0.05, "C11": -0.03, "C12": 0.38, "C13": 1.59, "H1": 0.13, "H2": 0.07, "H3": 0.13, "H4": 0.07, "H5": 0.63, "H6": 0.14, "H7": 0.06, "H8": 0.07, "H9": 0.05, "H10": 0.07, "H11": 0.06, "H12": 0.1, "O1": -1.18, "O2": -1.15, "O3": -1.22, "O4": -1.12, "O5": -1.26}, "mean_basin_volumes_Å3": {"C": 9.3, "H": 5.8, "O": 15.8}}, "structure": {"cell": {"a": 7.396, "b": 5.693, "c": 13.209, "beta": 102.39}, "sites": [["C", "2a", 0.0726, 0, 0.2876], ["C", "2a", 0.0932, 0.1867, 0.4668], ["C", "2a", 0.1133, 0.2313, 0.1295], ["C", "2a", 0.1389, 0.5217, 0.7467], ["C", "2a", 0.1484, 0.0269, 0.1889], ["C", "2a", 0.1507, 0.1961, 0.3656], ["C", "2a", 0.1706, 0.2491, 0.0363], ["C", "2a", 0.2432, 0.1698, 0.5434], ["C", "2a", 0.2458, 0.8439, 0.1554], ["C", "2a", 0.2655, 0.0645, 0.0022], ["C", "2a", 0.3049, 0.8636, 0.0626], ["C", "2a", 0.3898, 0.7855, 0.7787], ["C", "2a", 0.4059, 0.1647, 0.4973], ["H", "2a", 0.0495, 0.6969, 0.526], ["H", "2a", 0.0366, 0.3751, 0.1541], ["H", "2a", 0.1195, 0.3681, 0.329], ["H", "2a", 0.138, 0.4061, 0.9895], ["H", "2a", 0.237, 0.7654, 0.3685], ["H", "2a", 0.2498, 0.1641, 0.6258], ["H", "2a", 0.2736, 0.6853, 0.2013], ["H", "2a", 0.3059, 0.0794, 0.9284], ["H", "2a", 0.3807, 0.7198, 0.0374], ["H", "2a", 0.4049, 0.9752, 0.7778], ["H", "2a", 0.4355, 0.7151, 0.8566], ["H", "2a", 0.4658, 0.7014, 0.7267], ["O", "2a", 0.1069, 0.778, 0.3333], ["O", "2a", 0.1936, 0.7435, 0.7423], ["O", "2a", 0.2402, 0.3584, 0.7769], ["O", "2a", 0.3485, 0.1696, 0.3924], ["O", "2a", 0.4301, 0.6566, 0.4631]], "relaxed_in": "r²SCAN+rVV10", "starting_structure": "a measured one from the Crystallography Open Database"}, "ground_state": {"method": "r²SCAN+rVV10", "program": "our DFT code", "energy_above_hull_meV_per_atom": 239, "magnetic_order": "none"}, "run_times": {"this_property": ["Our DFT code, r²SCAN+rVV10 single point with Bader charges (60 atoms, 80 k-points): 39 s on 16 vCPUs (Intel Xeon)."]}}